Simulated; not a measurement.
{"formula": "BaCdSbF", "space_group": "P4/nmm", "property": "Seebeck coefficient against doping and temperature", "of": {"carriers": "holes"}, "method": {"name": "Boltzmann equation at a constant relaxation time, on HSE06's bands with spin–orbit coupling, as our own script fitted them to its levels and r²SCAN's", "program": "The DFT code and BoltzTraP2 26.3.1", "known_error": "In our tests on 16 doped crystals with gaps under 1 eV in r²SCAN, it missed 66 measured coefficients by 20 μV/K in the median, and nine in ten by under 70. Our checks add no k-points between the lines that a note describes, so a value can occasionally be off by several times what they show, above all where many bands cross near an edge, as in a supercell."}, "notes": ["Each mass is that of one parabolic band with as many holes and the same conductivity or Seebeck coefficient. Those are of the holes alone, and count the undoped crystal's own among them.", "While one sign of carrier conducts, the coefficient depends on how the relaxation time changes with energy, and not on its length. The second set of values has scattering in proportion to the density of states, which in doped crystals missed measurements by more, nearly always falling short, and sometimes had the wrong sign.", "Doping only moves the Fermi level in the static crystal's bands, which is crude at 10²¹ per cm³. Phonon drag and polarons are left out, and whether the crystal can be so doped or so heated isn't calculated.", "The remaining notes are on the crystal's structure and ground state.", "Without spin–orbit coupling, a narrow gap in r²SCAN+rVV10 of a compound of Sb, Te, Hg or Tl can be too wide as well as too narrow.", "With spin–orbit coupling a gap in r²SCAN+rVV10 is usually too narrow, so it needn't be nearer the real one than the gap without."], "caution": "Some of these results are doubtful; see the notes after them.", "values": {"net_doping_per_cm3": [1e+18, 1e+19, 1e+20, 1e+21], "seebeck_coefficient_microvolt_per_K": {"300 K": [453, 256, 80, 35], "600 K": [522, 334, 152, 65], "900 K": [88, 378, 210, 90]}, "seebeck_coefficient_with_scattering_by_density_of_states_microvolt_per_K": {"300 K": [428, 233, 53, 12], "600 K": [467, 295, 104, 30], "900 K": [-209, 292, 148, 46]}, "seebeck_coefficient_by_axis_microvolt_per_K": {"a": {"300 K": [453, 256, 80, 35], "600 K": [522, 334, 152, 65], "900 K": [92, 378, 210, 90]}, "c": {"300 K": [null, null, null, null], "600 K": [null, null, null, null], "900 K": [null, null, null, null]}}, "conductivity_over_relaxation_time_1e18_per_ohm_m_s": {"300 K": [0.069, 0.68, 5.7, 37], "600 K": [0.058, 0.57, 5.1, 37], "900 K": [0.13, 0.51, 4.6, 37]}, "conductivity_over_relaxation_time_by_axis_1e18_per_ohm_m_s": {"a": {"300 K": [0.1, 1.0, 8.5, 56], "600 K": [0.087, 0.85, 7.6, 56], "900 K": [0.19, 0.76, 7.0, 55]}, "c": {"300 K": [null, null, null, null], "600 K": [null, null, null, null], "900 K": [null, null, null, null]}}, "undoped_seebeck_coefficient_microvolt_per_K": {"300 K": -364, "600 K": -231, "900 K": -174}, "undoped_seebeck_coefficient_with_scattering_by_density_of_states_microvolt_per_K": {"300 K": -886, "600 K": -471, "900 K": -348}, "undoped_seebeck_coefficient_by_axis_microvolt_per_K": {"a": {"300 K": -348, "600 K": -225, "900 K": -171}, "c": {"300 K": -1169, "600 K": -626, "900 K": -423}}, "undoped_conductivity_over_relaxation_time_1e18_per_ohm_m_s": {"300 K": 6.8e-06, "600 K": 0.0097, "900 K": 0.14}, "undoped_conductivity_over_relaxation_time_by_axis_1e18_per_ohm_m_s": {"a": {"300 K": 1e-05, "600 K": 0.014, "900 K": 0.2}, "c": {"300 K": 4.1e-07, "600 K": 0.00043, "900 K": 0.0046}}, "undoped_carriers_of_each_sign_per_cm3": {"300 K": 34000000000000.0, "600 K": 5.3e+16, "900 K": 8.1e+17}, "fermi_level_below_the_valence_band_top_eV": {"300 K": [-0.08, -0.01, 0.09, 0.39], "600 K": [-0.21, -0.09, 0.06, 0.38], "900 K": [-0.33, -0.18, 0.02, 0.36]}, "conductivity_mass_in_electron_masses": {"300 K": [0.41, 0.42, 0.49, 0.76], "600 K": [0.49, 0.5, 0.55, 0.76], "900 K": [0.56, 0.57, 0.61, 0.76]}, "seebeck_mass_in_electron_masses": {"300 K": [0.73, 0.71, 0.6, 1.2], "600 K": [0.67, 0.67, 0.67, 1.1], "900 K": [0.72, 0.72, 0.75, 1.1]}, "highest_power_factor_over_relaxation_time_1e10_W_per_m_K2_s": {"300 K": 5.3, "600 K": 16, "900 K": 30}, "doping_at_that_power_factor_per_cm3": {"300 K": 3e+19, "600 K": 1e+21, "900 K": 1e+21}, "seebeck_coefficient_at_that_power_factor_microvolt_per_K": {"300 K": 170, "600 K": 65, "900 K": 92}, "with_a_coefficient_of_at_least_100_microvolt_per_K": {"highest_power_factor_over_relaxation_time_1e10_W_per_m_K2_s": {"600 K": 12, "900 K": 30}, "doping_at_that_power_factor_per_cm3": {"600 K": 3e+20, "900 K": 8e+20}, "seebeck_coefficient_at_that_power_factor_microvolt_per_K": {"600 K": 100, "900 K": 102}}, "gap_of_these_bands_eV": 0.65}, "structure": {"origin_choice": 2, "cell": {"a": 4.595, "c": 9.659}, "sites": [["Ba", "2c", 0.25, 0.25, 0.3601], ["Cd", "2a", 0.75, 0.25, 0], ["Sb", "2c", 0.25, 0.25, 0.8126], ["F", "2b", 0.75, 0.25, 0.5]], "relaxed_in": "r²SCAN+rVV10", "starting_structure": "a measured one from the Crystallography Open Database"}, "ground_state": {"method": "r²SCAN+rVV10", "program": "dft", "energy_above_hull_meV_per_atom": 0, "magnetic_order": "none"}, "notes_on_the_results": {"notes": ["The bands are r²SCAN's, corrected by a fit to HSE06's own levels at 47 k-points. Near the edges the fit misses a point that is left out of it by about 1 meV, on average.", "The bands have a gap of 0.65 eV, against a gap of 0.37 eV in r²SCAN with spin–orbit coupling. HSE06 was made self-consistent on a thin k-mesh, which can widen a narrow gap by about 0.05 eV.", "Within 0.3 eV of their top, the valence bands have maxima at Γ (one valley).", "The sums count the calculated bands' states within 1.2 eV of the band edges, with BoltzTraP2's limit on the Fermi function's argument (fd._FD_XMAX) set to 60. For the second set, our script finds the mean squared velocity at each energy in bins of 0.005 meV, on up to eight randomly shifted k-meshes.", "BoltzTraP2 interpolated the bands from 270 k-points that symmetry leaves distinct, and misses further points near the edges by about 1 meV. The crystal's lattice planes lie up to 9.7 Å apart, so each k-point near a band edge was put on a line of 12 across the zone, at right angles to those planes. As a check, the sums were repeated with lines of half as many, and with a Fourier series that is smoother from one line to the next, each time with other random shifts. That changes the given tables of Seebeck coefficients and conductivities by 4% or less, with a coefficient's size taken as at least 86 μV/K and at most 500. The values along an axis are null wherever it conducts under 2% as well as the best, since the fit's errors of a few meV can exceed the bands' own dispersion along it.", "The undoped crystal's own electrons and holes change the coefficient by 10 μV/K or more up to 10¹⁹ per cm³ at 900 K, and the second set's often at heavier doping and lower temperature too. Those values hang on the gap, and on giving electrons and holes the same relaxation time.", "The undoped values hang on the gap, and the coefficient above all on the assumption that electrons and holes have the same relaxation time. At 300 and 600 K they hold only for a perfect crystal, since a real one's defects can outnumber so few carriers.", "The values without an axis are for grains of all orientations side by side. It can conduct under 5% as well along c as it does at best, so the coefficient there is of little use, and a few carriers of the other sign can set it.", "The highest power factor is sought among the dopings of 10¹⁷ to 10²¹ per cm³ that give the coefficient the carriers' own sign, and leave the Fermi level within 0.5 eV of the gap. At 600 K it is still rising at one of those limits. At 600 and 900 K its coefficient is under 100 μV/K in size, so the carriers' own conduction of heat would leave a poor thermoelectric."]}, "run_times": {"this_property": ["r²SCAN single point, 2 runs (8 atoms): 10 s (75 k-points) and 10 s (192 k-points) on 4 vCPUs.", "r²SCAN single point with band energies, 6 runs (8 atoms, 100 k-points): from 9 s (bands at 3 k-points) to 31 s (bands at 72 k-points) on 4 vCPUs, summing to 78 s.", "r²SCAN+SOC single point with band energies, 4 runs (8 atoms, 100 k-points): from 11 s (bands at 38 k-points) to 25 s (bands at 66 k-points) on 16 vCPUs (AMD EPYC), summing to 70 s.", "r²SCAN+SOC single point with band energies, 2 runs (8 atoms, 100 k-points): 15 s (bands at 4 k-points) and 22 s (bands at 6 k-points) on 4 vCPUs (AMD EPYC).", "Gaussian-process model of a hybrid's correction to the bands, 3 runs: 1 s each on 4 vCPUs (Intel Xeon), summing to 3 s.", "HSE06+SOC single point with band energies, 2 runs (8 atoms, 16 k-points, light settings): 73 s (bands at 18 k-points) and 92 s (bands at 23 k-points) on 16 vCPUs (AMD EPYC).", "r²SCAN+SOC single point with band energies (8 atoms, 100 k-points, bands at 103 k-points): 74 s on 16 vCPUs (Intel Xeon).", "BoltzTraP2, band interpolation and Boltzmann transport, 3 runs (8 atoms, 4 bands): from 17 s to 25 s (both of those: 270 irreducible k-points) on 4 vCPUs (Intel Xeon), summing to 63 s.", "BoltzTraP2, band interpolation and search for valleys (8 atoms, 4 bands, 173 irreducible k-points): 6 s on 4 vCPUs (Intel Xeon).", "Together these used 96 vCPU-minutes."]}}